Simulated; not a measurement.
{"formula": "BaSn2As2", "space_group": "R-3m", "property": "plasma frequency and Fermi velocity", "method": {"name": "r²SCAN+rVV10", "program": "The DFT code and BoltzTraP2 26.3.1", "known_error": "In our tests on 28 metals, its plasma frequencies missed the measured ones by 13% in the median and were mostly too high, most of all in the magnets Fe and FeSn, at 1.7 and 2.6 times the measured."}, "notes": ["The remaining notes are on the crystal's structure and ground state.", "The ground state's two gaps alone don't show whether spin–orbit coupling has inverted the bands."], "caution": "Some of these results are doubtful; see the notes after them.", "values": {"plasma_frequency_eV": null, "rms_fermi_velocity_1e5_m_per_s": null, "resistivity_times_mean_free_path_1e-16_ohm_m2": null}, "structure": {"cell": {"a": 4.289, "c": 27.506}, "sites": [["Ba", "3a", 0, 0, 0], ["Sn", "6c", 0, 0, 0.2076], ["As", "6c", 0, 0, 0.4109]], "relaxed_in": "r²SCAN+rVV10", "starting_structure": "a calculated one from the Alexandria database"}, "ground_state": {"method": "r²SCAN+rVV10", "program": "dft", "energy_above_hull_meV_per_atom": 0, "magnetic_order": "none"}, "notes_on_the_results": {"notes": ["BoltzTraP2 interpolated the bands from 8636 irreducible k-points. The sums over the Fermi surface are at 300 K, without spin–orbit coupling. The plasma frequency is Drude's, unscreened. All electrons are taken to have one mean free path λ, which isn't calculated. Correlations that make electrons heavier are left out. The figures below failed a check, so they are only a guide, and aren't given as values.", "The plasma frequency is 0.20 eV in the ab plane and 0.13 along c, with a root mean square of 0.18. The root-mean-square velocity is 2.54 × 10⁵ m/s. On their own k-mesh, these sums have 0.006 states per eV and atom at the Fermi level.", "The resistivity times λ is 3700 × 10⁻¹⁶ Ω m² in the ab plane and 6100 along c, with a harmonic mean of 4300. A product of over 999 isn't given as a value, since it is only rough, and the k-mesh's noise can make it far too low.", "With under 0.02 states per eV and atom at the Fermi level the sums are unsure, since the k-meshes may miss or misjudge such small pockets of carriers. The valence and conduction bands overlap by next to nothing, if at all, so the number of carriers depends strongly on the temperature.", "These figures aren't quite converged: between the two densest k-meshes that were used, the lowest, the middle and the highest plasma frequency differ by 0.01, 0.01 and 0.01 eV, and their root mean square by 4%.", "A plasma frequency under 0.2 eV may be mostly the k-mesh's noise.", "The remaining notes are on the crystal's structure and ground state.", "Learned potentials relaxed some other structures of this formula and put them higher, and DFT didn't calculate them, so one may still be lower.", "The ground state's bands, in r²SCAN+rVV10, touch or overlap only slightly, and that functional can close a real gap."]}, "run_times": {"this_property": ["r²SCAN+rVV10 single point with band energies, 2 runs (5 atoms, 392 k-points): 13 s (bands at 66 k-points) and 34 s (bands at 144 k-points) on 4 vCPUs (AMD EPYC).", "r²SCAN+rVV10 single point with band energies, 11 runs (5 atoms, 392 k-points): from 7 s (bands at 320 k-points) to 38 s (bands at 2,879 k-points) on 16 vCPUs (AMD EPYC), summing to 3.1 min.", "BoltzTraP2, band interpolation and Boltzmann transport, 5 runs (5 atoms, 2 bands): from 2 s (66 irreducible k-points) to 87 s (3,000 irreducible k-points) on 4 vCPUs, summing to 99 s.", "BoltzTraP2, band interpolation and Boltzmann transport (5 atoms, 2 bands, 8,636 irreducible k-points): 5.6 min on 32 vCPUs (AMD EPYC).", "Together these used 4.0 vCPU-hours."]}}